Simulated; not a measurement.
{"formula": "Ca10Al6Ge9", "space_group": "R-3m", "property": "electric field gradients and quadrupole couplings", "method": {"name": "r²SCAN", "program": "dft", "known_error": "In our tests on 74 crystals, 83 quadrupole couplings of various elements lay typically 10% from the measured ones, and within 25% four times in five, though small ones can be far off."}, "notes": ["The gradients are for atoms at rest. Vzz is the tensor's principal value of largest size. A coupling is the size of eQVzz/h, for the isotope's tabulated quadrupole moment Q (Stone, IAEA, INDC(NDS)-0833, 2021). A site's number counts its element's sites in the structure's order."], "caution": "Some of these results are doubtful; see the notes after them.", "values": {"sites": {"Ca1": {"Vzz_1e21_V_per_m2": -0.049, "asymmetry": 0.0, "isotope": "43Ca", "quadrupole_coupling_size_MHz": 0.048, "highest_NQR_line_MHz": 0.01}, "Ca2": {"Vzz_1e21_V_per_m2": -0.44, "asymmetry": 0.0, "isotope": "43Ca", "quadrupole_coupling_size_MHz": 0.429, "highest_NQR_line_MHz": 0.092}, "Ca3": {"Vzz_1e21_V_per_m2": -1.56, "asymmetry": 0.25, "isotope": "43Ca", "quadrupole_coupling_size_MHz": 1.54, "highest_NQR_line_MHz": 0.328}, "Ca4": {"Vzz_1e21_V_per_m2": -0.84, "asymmetry": 0.56, "isotope": "43Ca", "quadrupole_coupling_size_MHz": 0.827, "highest_NQR_line_MHz": 0.171}, "Ca5": {"Vzz_1e21_V_per_m2": 2.31, "asymmetry": 0.93, "isotope": "43Ca", "quadrupole_coupling_size_MHz": 2.28, "highest_NQR_line_MHz": 0.444}, "Al1": {"Vzz_1e21_V_per_m2": -2.26, "asymmetry": 0.82, "Vzz_axis": "at right angles to c", "isotope": "27Al", "quadrupole_coupling_size_MHz": 8.0, "highest_NQR_line_MHz": 2.18}, "Al2": {"Vzz_1e21_V_per_m2": -1.78, "asymmetry": 0.88, "Vzz_axis": "at right angles to c", "isotope": "27Al", "quadrupole_coupling_size_MHz": 6.31, "highest_NQR_line_MHz": 1.7}, "Ge1": {"Vzz_1e21_V_per_m2": -4.18, "asymmetry": 0.47, "isotope": "73Ge", "quadrupole_coupling_size_MHz": 19.8, "highest_NQR_line_MHz": 3.24}, "Ge2": {"Vzz_1e21_V_per_m2": -4.61, "asymmetry": 0.75, "isotope": "73Ge", "quadrupole_coupling_size_MHz": 21.9, "highest_NQR_line_MHz": 3.47}, "Ge3": {"Vzz_1e21_V_per_m2": 10.7, "asymmetry": 0.56, "isotope": "73Ge", "quadrupole_coupling_size_MHz": 50.5, "highest_NQR_line_MHz": 8.2}}}, "structure": {"cell": {"a": 13.879, "c": 21.024}, "sites": [["Ca", "3a", 0, 0, 0], ["Ca", "3b", 0, 0, 0.5], ["Ca", "18f", 0.2917, 0, 0], ["Ca", "18g", 0.2916, 0, 0.5], ["Ca", "18h", 0.098, 0.902, 0.2464], ["Al", "18h", 0.0705, 0.9295, 0.6445], ["Al", "18h", 0.096, 0.904, 0.8733], ["Ge", "18h", 0.1065, 0.8935, 0.0978], ["Ge", "18h", 0.1082, 0.8918, 0.4038], ["Ge", "18h", 0.1344, 0.8656, 0.7558]], "relaxed_in": "r²SCAN", "starting_structure": "a calculated one from the Materials Project"}, "ground_state": {"method": "r²SCAN", "program": "dft", "energy_above_hull_meV_per_atom": 0, "magnetic_order": "none"}, "notes_on_the_results": {"notes": ["By Löwdin's projections, Al1's p orbital along the axis of Vzz holds 0.71 electrons, and the two across it 0.69 each on average; Al2's p orbital along the axis of Vzz holds 0.72 electrons, and the two across it 0.65 each on average. These counts move charge from anions to cations, so they compare only between sites with like neighbours, and to about 0.03 electron. In our tests an imbalance of under 0.2 electron followed the gradient poorly.", "Where the asymmetry is near 1, Vzz's sign and axis say little.", "The remaining notes are on the crystal's structure and ground state.", "In r²SCAN, a gap as narrow as this crystal's is often half the real one, or less."]}, "run_times": {"this_property": ["r²SCAN single point with electric field gradients (50 atoms, 50 k-points): 28 s on 16 vCPUs (AMD EPYC).", "r²SCAN single point (50 atoms, 50 k-points): 50 s on 16 vCPUs (AMD EPYC).", "Together these used 21 vCPU-minutes."]}}